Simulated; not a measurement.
{"material": "amorphous Ta₀.₆Si₀.₄O₂.₃ on monolayer MoTe₂", "family": "amorphous insulators on monolayer channels", "design": {"channel": "MoTe2", "host": "Ta", "guest": "Si", "share": 0.4, "nitrogen": 0}, "what": "one periodic stack of amorphous Ta₀.₆Si₀.₄O₂.₃ and monolayer MoTe₂, with two interfaces", "formula": "Mo12Ta26H8O103Si17Te24", "method": "A stack is periodic, with one perfect trigonal prismatic sheet of 12 formula units between the two faces of a film of the insulator. The film was melted and quenched alone by the learned potential PET-MAD, with every mass set to 25 u, and four hydrogens on each face, which extra anions balance (two H₂O in an oxide). Restraints kept it within 21 Å, the anions apart, and each hydrogen on an anion near its face. That potential, with D3's dispersion, laid the sheet on the film and set the stack's height. Then r²SCAN+rVV10 relaxed its atoms for up to about eight steps at Γ, and r²SCAN at one other k-point lined up the sheet and the film's middle by the potentials at their atoms. The insulator's edges are medians over 6 cells of the glass alone, which PET-MAD quenched and r²SCAN relaxed. They are from PBE0 with 1/ε∞ of exact exchange, in one snapshot of PET-MAD's zero-point and 300 K vibrations. The sheet is cut from the 2H crystal, as r²SCAN+rVV10 relaxes that. Its edges are the free sheet's in HSE06, each moved as spin–orbit coupling moves r²SCAN's. The code is our DFT code, but for the crystal, the spin–orbit shifts and the glass's ε∞, which are VASP's.", "check_against_measurements": {"summary": "This method failed its check, against 20 barriers for holes by photoemission on MoS₂ and WS₂ of one or more layers. A change of insulator was 1.31 eV off (root mean square), where 0.5 was allowed and predicting no change gives 1.28. The values were 1.0 eV off, and the worst, one each of TiO₂ and ZnO, 2.5 eV. Three changes of channel on silica were 0.95 eV off, against 0.57. Six conduction edges by internal photoemission were from 0.4 eV too low to 1.4 eV too high. These figures are from before hydrogen was tethered to the anions in the melt. The channel's gap, which the barrier for electrons subtracts, is unchecked, as are the density, the permittivity and the bonds.", "properties": {}}, "caveats": ["The barriers rest on the dipoles of the film's faces, which the potential and the assumed amount of hydrogen set, and the standard errors leave that out. The potential feels no long-range field, and nothing keeps a film unpolarised. So a stack's barriers are for the film's middle, between faces whose own can differ by 2 eV. An insulator that is grown on a sheet may meet it quite differently, and its screening of the sheet's gap isn't included.", "A stack has a gap if r²SCAN gives it over 0.3 eV at its one k-point. The others are averaged in, and the mean is unsound if they are the majority.", "By our own rule, a cell is partly crystallised if its cations' strongest Bragg peak is over half a perfect crystal's. Glassy ones have 0.15 to 0.4 of it, and some lie between.", "The hybrid's gaps of these glasses can miss those of real films by about 2 eV either way. Silica's is 9.9 eV against a measured 8.9 (Afanas'ev and Stesmans, 2000).", "The quick quench leaves defects in some films, such as molecules of water, or silicon with under four anions."], "this_stack": {"electron_barrier_ev": 0.255, "hole_barrier_ev": 4.748, "r2scan_gap_at_one_k_point_ev": 0.631}, "mean_of_all_stacks": {"electron_barrier_ev": 0.659, "hole_barrier_ev": 4.347, "percent_with_a_gap": 93.75}, "partly_crystallised": false, "strongest_bragg_peak_of_the_cations": 0.183, "closest_pair_across_without_hydrogen": {"atoms": "Te–O", "angstrom": 2.97}, "hydrogens_on_no_anion": 0, "oxygens_with_two_or_more_hydrogens": 1, "silicons_with_under_four_anions": 0, "quench_ps": 13.8, "structure_from_learned_potential": {"lattice_angstrom": [[12.271, 0.0, 0.0], [-6.135, 10.627, 0.0], [0.0, 0.0, 28.133]], "sites_fractional": [["Mo", 0.1719, 0.6595, 0.0572], ["Te", 0.8371, 0.326, 0.9938], ["Te", 0.8383, 0.3255, 0.1215], ["Mo", 0.3378, 0.9916, 0.0576], ["Te", 0.0038, 0.658, 0.9938], ["Te", 0.0058, 0.6596, 0.1215], ["Mo", 0.1696, 0.1572, 0.0583], ["Te", 0.8372, 0.8251, 0.9936], ["Te", 0.8375, 0.8254, 0.121], ["Mo", 0.3381, 0.4925, 0.057], ["Te", 0.0047, 0.1582, 0.9938], ["Te", 0.003, 0.1589, 0.1215], ["Mo", 0.5033, 0.8258, 0.0579], ["Te", 0.1717, 0.4923, 0.9932], ["Te", 0.1716, 0.492, 0.1204], ["Mo", 0.5045, 0.3252, 0.0579], ["Te", 0.1714, 0.9924, 0.9939], ["Te", 0.1706, 0.9904, 0.1214], ["Mo", 0.6706, 0.6585, 0.0574], ["Te", 0.3357, 0.3224, 0.9946], ["Te", 0.3372, 0.3259, 0.1212], ["Mo", 0.8372, 0.9921, 0.0575], ["Te", 0.5044, 0.6603, 0.9936], ["Te", 0.5039, 0.6588, 0.1211], ["Mo", 0.6709, 0.1591, 0.0577], ["Te", 0.3383, 0.826, 0.9932], ["Te", 0.3364, 0.8247, 0.1218], ["Mo", 0.8385, 0.4925, 0.0582], ["Te", 0.5043, 0.1592, 0.994], ["Te", 0.5043, 0.1579, 0.1213], ["Mo", 0.0043, 0.8252, 0.0574], ["Te", 0.6724, 0.4915, 0.9945], ["Te", 0.6715, 0.493, 0.1215], ["Mo", 0.0046, 0.3257, 0.0572], ["Te", 0.6698, 0.9917, 0.9938], ["Te", 0.6705, 0.9922, 0.1215], ["Ta", 0.8051, 0.7671, 0.7008], ["O", 0.256, 0.5778, 0.6698], ["Ta", 0.4398, 0.4418, 0.3623], ["Si", 0.95, 0.8846, 0.5107], ["O", 0.1554, 0.5899, 0.2231], ["Ta", 0.5718, 0.7388, 0.7886], ["O", 0.6245, 0.6295, 0.4688], ["O", 0.2644, 0.2184, 0.7786], ["Ta", 0.2597, 0.1035, 0.3722], ["Si", 0.1104, 0.4462, 0.4767], ["O", 0.6976, 0.165, 0.3629], ["O", 0.5254, 0.0497, 0.5453], ["O", 0.1062, 0.1045, 0.6368], ["O", 0.0621, 0.139, 0.7243], ["O", 0.6251, 0.3073, 0.3065], ["O", 0.0771, 0.0281, 0.3698], ["Si", 0.7004, 0.8731, 0.5367], ["O", 0.175, 0.2031, 0.5348], ["O", 0.5477, 0.2758, 0.7232], ["Si", 0.7216, 0.5522, 0.6208], ["O", 0.0369, 0.5552, 0.6924], ["O", 0.8178, 0.0521, 0.739], ["O", 0.5136, 0.4484, 0.2996], ["Si", 0.4494, 0.3966, 0.6518], ["O", 0.3754, 0.206, 0.4955], ["O", 0.9506, 0.5817, 0.2796], ["O", 0.3541, 0.8731, 0.8555], ["O", 0.8417, 0.633, 0.7186], ["O", 0.1003, 0.9583, 0.2464], ["Si", 0.2345, 0.9698, 0.2627], ["O", 0.9853, 0.9717, 0.4633], ["O", 0.8904, 0.7288, 0.2286], ["O", 0.6184, 0.2627, 0.4908], ["O", 0.3247, 0.603, 0.5803], ["O", 0.5962, 0.4432, 0.648], ["Ta", 0.8644, 0.4964, 0.6991], ["Ta", 0.7491, 0.6303, 0.3802], ["Si", 0.9428, 0.6518, 0.4685], ["O", 0.7426, 0.1423, 0.4601], ["O", 0.027, 0.1312, 0.8141], ["O", 0.9322, 0.1124, 0.4057], ["Ta", 0.3438, 0.9155, 0.6513], ["O", 0.197, 0.3835, 0.4796], ["O", 0.626, 0.445, 0.3802], ["O", 0.9636, 0.3474, 0.47], ["O", 0.4128, 0.6939, 0.8201], ["O", 0.5, 0.2953, 0.2296], ["O", 0.2342, 0.9769, 0.4179], ["Ta", 0.4646, 0.1133, 0.4985], ["O", 0.1581, 0.5283, 0.4263], ["O", 0.4072, 0.3981, 0.4286], ["Ta", 0.2695, 0.8609, 0.4485], ["O", 0.4653, 0.1203, 0.8806], ["O", 0.4462, 0.005, 0.4495], ["O", 0.5142, 0.972, 0.6732], ["O", 0.727, 0.8736, 0.6736], ["O", 0.4426, 0.6951, 0.4192], ["O", 0.3149, 0.2689, 0.349], ["O", 0.3715, 0.3173, 0.6971], ["O", 0.0943, 0.7325, 0.4605], ["O", 0.3767, 0.2947, 0.6075], ["O", 0.3456, 0.0449, 0.2252], ["O", 0.6665, 0.7054, 0.7423], ["Ta", 0.2068, 0.2371, 0.5974], ["Si", 0.8433, 0.6193, 0.2678], ["O", 0.581, 0.6222, 0.3758], ["Si", 0.1333, 0.2173, 0.7733], ["Ta", 0.1276, 0.6508, 0.2743], ["O", 0.0662, 0.9269, 0.5472], ["O", 0.966, 0.9019, 0.68], ["Ta", 0.5976, 0.1861, 0.6831], ["O", 0.1921, 0.3758, 0.6158], ["Si", 0.0801, 0.0408, 0.6903], ["O", 0.3567, 0.8254, 0.6004], ["O", 0.6828, 0.5409, 0.564], ["O", 0.3222, 0.449, 0.845], ["O", 0.5975, 0.73, 0.5563], ["O", 0.5015, 0.4803, 0.9203], ["Si", 0.5878, 0.3902, 0.272], ["O", 0.8398, 0.8909, 0.5394], ["Ta", 0.5755, 0.5802, 0.5299], ["Si", 0.7527, 0.255, 0.7792], ["O", 0.7843, 0.789, 0.4037], ["Ta", 0.2549, 0.6958, 0.5502], ["O", 0.6502, 0.2397, 0.8181], ["O", 0.7617, 0.3534, 0.4179], ["O", 0.2794, 0.9574, 0.5145], ["Ta", 0.6211, 0.7667, 0.4242], ["O", 0.8825, 0.5131, 0.4934], ["O", 0.4098, 0.117, 0.7893], ["Ta", 0.2868, 0.6247, 0.3852], ["O", 0.8316, 0.3989, 0.7586], ["O", 0.1999, 0.0385, 0.712], ["O", 0.4151, 0.444, 0.5261], ["O", 0.2043, 0.6154, 0.3251], ["O", 0.4577, 0.1841, 0.3884], ["O", 0.8497, 0.2201, 0.8067], ["O", 0.5646, 0.856, 0.7444], ["O", 0.182, 0.1779, 0.4329], ["O", 0.8747, 0.624, 0.4161], ["O", 0.8115, 0.6616, 0.3188], ["Ta", 0.8027, 0.3353, 0.4827], ["O", 0.2934, 0.7838, 0.3947], ["Ta", 0.8677, 0.9977, 0.7908], ["O", 0.6597, 0.9209, 0.391], ["O", 0.7457, 0.6857, 0.6409], ["Si", 0.3023, 0.5225, 0.6277], ["Ta", 0.765, 0.0918, 0.4033], ["O", 0.7565, 0.335, 0.6746], ["Si", 0.0355, 0.0691, 0.4192], ["O", 0.6618, 0.8634, 0.4808], ["Ta", 0.6782, 0.1257, 0.5833], ["O", 0.2451, 0.9619, 0.6095], ["O", 0.503, 0.3299, 0.839], ["O", 0.5813, 0.1875, 0.6153], ["O", 0.7325, 0.1108, 0.6468], ["O", 0.1339, 0.7494, 0.5612], ["Si", 0.1865, 0.6308, 0.7038], ["O", 0.6739, 0.1442, 0.7379], ["O", 0.2085, 0.6084, 0.7584], ["O", 0.7162, 0.5005, 0.248], ["O", 0.4273, 0.515, 0.6408], ["O", 0.3314, 0.773, 0.495], ["Si", 0.5073, 0.2, 0.8318], ["O", 0.2023, 0.8251, 0.265], ["O", 0.8953, 0.8807, 0.7646], ["Ta", 0.6745, 0.9764, 0.6978], ["Ta", 0.4808, 0.466, 0.8582], ["O", 0.2414, 0.7807, 0.6915], ["Ta", 0.2957, 0.5314, 0.7892], ["O", 0.2721, 0.031, 0.3155], ["O", 0.7125, 0.886, 0.821], ["O", 0.7919, 0.2634, 0.5477], ["O", 0.1567, 0.3596, 0.7731], ["O", 0.6943, 0.9822, 0.5644], ["O", 0.8421, 0.5408, 0.6331], ["O", 0.8998, 0.7387, 0.497], ["Si", 0.1792, 0.9001, 0.559], ["O", 0.1334, 0.54, 0.5205], ["Ta", 0.361, 0.1757, 0.7344], ["O", 0.4021, 0.0849, 0.682], ["O", 0.5942, 0.6219, 0.8329], ["O", 0.427, 0.5646, 0.7526], ["Ta", 0.2999, 0.3053, 0.48], ["Ta", 0.6254, 0.2804, 0.3733], ["O", 0.3363, 0.5121, 0.355], ["H", 0.4635, 0.3292, 0.2079], ["H", 0.1026, 0.0333, 0.235], ["H", 0.962, 0.8118, 0.2353], ["H", 0.4062, 0.1342, 0.2299], ["H", 0.3825, 0.8147, 0.8466], ["H", 0.9378, 0.278, 0.801], ["H", 0.4337, 0.0298, 0.8765], ["H", 0.3221, 0.8873, 0.8263]]}, "structure_after_r2scan": {"lattice_angstrom": [[12.271, 0.0, 0.0], [-6.135, 10.627, 0.0], [0.0, 0.0, 28.133]], "sites_fractional": [["Mo", 0.1976, 0.6476, 0.0565], ["Te", 0.8646, 0.3141, 0.9923], ["Te", 0.8659, 0.315, 0.1205], ["Mo", 0.3647, 0.9804, 0.0565], ["Te", 0.031, 0.6465, 0.992], ["Te", 0.0306, 0.6481, 0.1202], ["Mo", 0.1953, 0.1456, 0.0563], ["Te", 0.8634, 0.814, 0.9912], ["Te", 0.8631, 0.814, 0.119], ["Mo", 0.3647, 0.4812, 0.0555], ["Te", 0.0307, 0.1473, 0.9918], ["Te", 0.0294, 0.1465, 0.12], ["Mo", 0.5301, 0.8152, 0.0571], ["Te", 0.1978, 0.4813, 0.9919], ["Te", 0.1986, 0.4804, 0.1197], ["Mo", 0.5312, 0.3133, 0.0556], ["Te", 0.198, 0.9805, 0.9921], ["Te", 0.1955, 0.9786, 0.1191], ["Mo", 0.6968, 0.6474, 0.0552], ["Te", 0.3615, 0.3108, 0.9925], ["Te", 0.3642, 0.3141, 0.119], ["Mo", 0.8637, 0.9807, 0.0556], ["Te", 0.5304, 0.6508, 0.9923], ["Te", 0.5309, 0.647, 0.1199], ["Mo", 0.699, 0.148, 0.0566], ["Te", 0.3643, 0.8142, 0.9925], ["Te", 0.3631, 0.8138, 0.1211], ["Mo", 0.8652, 0.4808, 0.0564], ["Te", 0.5323, 0.1465, 0.9926], ["Te", 0.532, 0.1478, 0.12], ["Mo", 0.0293, 0.8128, 0.0554], ["Te", 0.699, 0.4801, 0.992], ["Te", 0.6974, 0.4811, 0.1193], ["Mo", 0.0315, 0.3141, 0.056], ["Te", 0.6962, 0.9807, 0.9924], ["Te", 0.6985, 0.9812, 0.1205], ["Ta", 0.7963, 0.7701, 0.7011], ["O", 0.2475, 0.5854, 0.6707], ["Ta", 0.4316, 0.4396, 0.3634], ["Si", 0.9405, 0.8853, 0.512], ["O", 0.1563, 0.5835, 0.2223], ["Ta", 0.5701, 0.7502, 0.7896], ["O", 0.6187, 0.6311, 0.4692], ["O", 0.2575, 0.2176, 0.7804], ["Ta", 0.2501, 0.0976, 0.3709], ["Si", 0.1014, 0.4471, 0.4769], ["O", 0.698, 0.1711, 0.3629], ["O", 0.5091, 0.0468, 0.5485], ["O", 0.1003, 0.1127, 0.6406], ["O", 0.0499, 0.1355, 0.7291], ["O", 0.622, 0.3145, 0.3068], ["O", 0.0697, 0.0281, 0.3715], ["Si", 0.6886, 0.872, 0.5371], ["O", 0.1699, 0.2091, 0.5374], ["O", 0.5418, 0.2798, 0.7225], ["Si", 0.7161, 0.5552, 0.6217], ["O", 0.0302, 0.5624, 0.6956], ["O", 0.8108, 0.0565, 0.7328], ["O", 0.507, 0.4494, 0.3014], ["Si", 0.4429, 0.4039, 0.6541], ["O", 0.367, 0.2073, 0.4977], ["O", 0.947, 0.5834, 0.2756], ["O", 0.3606, 0.9004, 0.8503], ["O", 0.829, 0.6328, 0.7198], ["O", 0.1143, 0.9753, 0.2416], ["Si", 0.2378, 0.9699, 0.2604], ["O", 0.9768, 0.9695, 0.4639], ["O", 0.8853, 0.7435, 0.235], ["O", 0.6098, 0.2609, 0.4932], ["O", 0.3163, 0.6049, 0.5811], ["O", 0.5897, 0.4506, 0.6499], ["Ta", 0.8566, 0.4995, 0.7016], ["Ta", 0.7395, 0.6265, 0.3823], ["Si", 0.9349, 0.6522, 0.4711], ["O", 0.7332, 0.1419, 0.4602], ["O", 0.0205, 0.1376, 0.8168], ["O", 0.9267, 0.1144, 0.4073], ["Ta", 0.3331, 0.918, 0.6524], ["O", 0.189, 0.3856, 0.4799], ["O", 0.6144, 0.4417, 0.3826], ["O", 0.9546, 0.347, 0.4695], ["O", 0.4128, 0.7052, 0.8197], ["O", 0.4952, 0.2982, 0.2303], ["O", 0.228, 0.977, 0.4187], ["Ta", 0.4541, 0.1128, 0.5007], ["O", 0.1487, 0.5296, 0.4267], ["O", 0.4001, 0.3969, 0.4301], ["Ta", 0.2622, 0.8605, 0.4495], ["O", 0.4506, 0.1446, 0.8806], ["O", 0.4383, 0.0039, 0.452], ["O", 0.5077, 0.9776, 0.6684], ["O", 0.7175, 0.873, 0.6705], ["O", 0.4353, 0.6976, 0.4168], ["O", 0.3093, 0.2653, 0.3505], ["O", 0.3646, 0.3225, 0.6991], ["O", 0.086, 0.7326, 0.462], ["O", 0.3705, 0.3029, 0.6094], ["O", 0.3644, 0.0448, 0.2305], ["O", 0.6561, 0.7097, 0.7404], ["Ta", 0.2003, 0.2428, 0.6002], ["Si", 0.8405, 0.6237, 0.2685], ["O", 0.5717, 0.6197, 0.3772], ["Si", 0.1285, 0.2211, 0.7766], ["Ta", 0.1245, 0.6485, 0.2708], ["O", 0.0565, 0.9296, 0.5487], ["O", 0.9596, 0.9045, 0.6809], ["Ta", 0.5914, 0.1902, 0.682], ["O", 0.1857, 0.3814, 0.6186], ["Si", 0.0723, 0.0429, 0.6928], ["O", 0.3397, 0.8217, 0.6024], ["O", 0.6758, 0.5399, 0.5649], ["O", 0.328, 0.4618, 0.847], ["O", 0.5884, 0.7286, 0.557], ["O", 0.5202, 0.479, 0.9149], ["Si", 0.5829, 0.3956, 0.2713], ["O", 0.8295, 0.8931, 0.5395], ["Ta", 0.5697, 0.5806, 0.5304], ["Si", 0.742, 0.2505, 0.7787], ["O", 0.7743, 0.789, 0.4028], ["Ta", 0.2429, 0.6949, 0.5512], ["O", 0.6441, 0.2361, 0.8195], ["O", 0.7511, 0.3537, 0.4197], ["O", 0.2682, 0.9576, 0.5154], ["Ta", 0.6124, 0.7673, 0.4239], ["O", 0.8752, 0.513, 0.4956], ["O", 0.4069, 0.1181, 0.7879], ["Ta", 0.2756, 0.6225, 0.3843], ["O", 0.8229, 0.3962, 0.7601], ["O", 0.1933, 0.0409, 0.7132], ["O", 0.4081, 0.4471, 0.5266], ["O", 0.1958, 0.6162, 0.3254], ["O", 0.4522, 0.1792, 0.3875], ["O", 0.837, 0.2049, 0.8026], ["O", 0.5546, 0.8586, 0.7408], ["O", 0.1732, 0.1783, 0.4355], ["O", 0.8643, 0.6234, 0.4194], ["O", 0.8081, 0.653, 0.3224], ["Ta", 0.7942, 0.3351, 0.4835], ["O", 0.2854, 0.7839, 0.3963], ["Ta", 0.8642, 0.0133, 0.7872], ["O", 0.6525, 0.9227, 0.3915], ["O", 0.7438, 0.6909, 0.64], ["Si", 0.2952, 0.5284, 0.6297], ["Ta", 0.7596, 0.0933, 0.4036], ["O", 0.7506, 0.3382, 0.6761], ["Si", 0.0288, 0.07, 0.4206], ["O", 0.6496, 0.8619, 0.4811], ["Ta", 0.6686, 0.1277, 0.5833], ["O", 0.2349, 0.9644, 0.6103], ["O", 0.5064, 0.3439, 0.8268], ["O", 0.5791, 0.1995, 0.6142], ["O", 0.7262, 0.1175, 0.6454], ["O", 0.1222, 0.75, 0.5618], ["Si", 0.1801, 0.6366, 0.7068], ["O", 0.6621, 0.1431, 0.7373], ["O", 0.2038, 0.6129, 0.7607], ["O", 0.7102, 0.5094, 0.2486], ["O", 0.4209, 0.5229, 0.6437], ["O", 0.3231, 0.7732, 0.4968], ["Si", 0.5029, 0.2097, 0.8298], ["O", 0.2007, 0.8235, 0.2627], ["O", 0.8827, 0.8868, 0.7638], ["Ta", 0.6639, 0.9744, 0.695], ["Ta", 0.4889, 0.4765, 0.8547], ["O", 0.2351, 0.7871, 0.6949], ["Ta", 0.2935, 0.5368, 0.7917], ["O", 0.2569, 0.0205, 0.3156], ["O", 0.7074, 0.9042, 0.8174], ["O", 0.7875, 0.2632, 0.5479], ["O", 0.1572, 0.3646, 0.7743], ["O", 0.6812, 0.981, 0.5643], ["O", 0.8347, 0.5408, 0.6349], ["O", 0.8916, 0.7387, 0.4997], ["Si", 0.1688, 0.9008, 0.56], ["O", 0.1221, 0.539, 0.5211], ["Ta", 0.3551, 0.1793, 0.7353], ["O", 0.3953, 0.0889, 0.682], ["O", 0.5986, 0.6401, 0.8318], ["O", 0.421, 0.567, 0.7538], ["Ta", 0.2911, 0.3063, 0.4813], ["Ta", 0.6187, 0.2796, 0.3726], ["O", 0.3254, 0.5066, 0.3567], ["H", 0.4673, 0.3272, 0.2033], ["H", 0.118, 0.0039, 0.2092], ["H", 0.9614, 0.8241, 0.2401], ["H", 0.4147, 0.1367, 0.2302], ["H", 0.3809, 0.8342, 0.8455], ["H", 0.908, 0.2668, 0.8205], ["H", 0.4193, 0.054, 0.8803], ["H", 0.3431, 0.9194, 0.8189]]}, "definitions": "The barrier for holes is the channel's valence edge less the insulator's, and that for electrons is the insulator's conduction edge less the channel's. By our own rule, the glass's valence edge passes over one filled level for every 20 anions, which in oxides usually puts it 0.2 to 0.7 eV under the highest, and with nitrogen can put it further. Its conduction edge passes over up to as many empty levels that are spread over fewer than ten atoms.", "run_times": ["r²SCAN and HSE06 on the channel in our DFT code, 2 runs (3 to 12 atoms): 17 to 235 s each on 16 vCPUs (AMD EPYC, Intel Xeon).", "melt, quench and vibrations of the glass with PET-MAD, 6 runs (99 atoms): 1,942 to 2,043 s each on 4 vCPUs (AMD EPYC).", "r²SCAN relaxation of the glass in our DFT code, 6 runs (99 atoms): 217 to 488 s each on 16 vCPUs (AMD EPYC, Intel Xeon).", "levels of the glass in our DFT code, once with HSE06 and twice with dielectric-dependent PBE0, 6 runs (99 atoms): 219 to 528 s each on 16 vCPUs (AMD EPYC, Intel Xeon).", "melt and quench of the film with PET-MAD, 16 runs (154 atoms): 1,973 to 4,379 s each on 4 vCPUs (AMD EPYC).", "relaxation of the sheet on the film with PET-MAD and D3, 16 runs (190 atoms): 399 to 1,083 s each on 4 vCPUs (AMD EPYC).", "r²SCAN+rVV10 relaxation of the stack in our DFT code, 16 runs (190 atoms): 108 to 1,097 s each on 16 vCPUs (AMD EPYC, Intel Xeon)."]}